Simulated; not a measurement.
{"formula": "TiNbIn", "space_group": "P6_3/mmc", "property": "electric field gradients and quadrupole couplings", "method": {"name": "r²SCAN", "program": "dft", "known_error": "In our tests on 74 crystals, 83 quadrupole couplings of various elements lay typically 10% from the measured ones, and within 25% four times in five, though small ones can be far off."}, "notes": ["The gradients are for atoms at rest. Vzz is the tensor's principal value of largest size. A coupling is the size of eQVzz/h, for the isotope's tabulated quadrupole moment Q (Stone, IAEA, INDC(NDS)-0833, 2021).", "Spin–orbit coupling is left out, which can move the gradients at and beside In. In our tests it moved some heavy elements' by next to nothing, and Bi's in Bi₂Se₃ by over half."], "caution": "Some of these results are doubtful; see the notes after them.", "structure": {"cell": {"a": 4.772, "c": 5.611}, "sites": [["Ti", "2c", "1/3", "2/3", 0.25], ["Nb", "2a", 0, 0, 0], ["In", "2d", "1/3", "2/3", 0.75]], "relaxed_in": "r²SCAN", "starting_structure": "a guess, made by putting other elements into another crystal's structure, and relaxing or resizing it with learned potentials"}, "values": {"sites": {"Ti": {"Vzz_1e21_V_per_m2": 2.9, "asymmetry": 0.0, "isotope": "49Ti", "quadrupole_coupling_size_MHz": 17.3, "highest_NQR_line_MHz": 3.71}, "Nb": {"Vzz_1e21_V_per_m2": 0.96, "asymmetry": 0.0, "isotope": "93Nb", "quadrupole_coupling_size_MHz": 7.43, "highest_NQR_line_MHz": 1.24}, "In": {"Vzz_1e21_V_per_m2": 3.47, "asymmetry": 0.0, "Vzz_axis": "along c (towards a neighbouring Ti)", "isotope": "115In", "quadrupole_coupling_size_MHz": 64.7, "highest_NQR_line_MHz": 10.8}}}, "ground_state": {"method": "r²SCAN", "program": "dft", "energy_above_hull_meV_per_atom": 0, "magnetic_order": "none"}, "notes_on_the_results": {"notes": ["By Löwdin's projections, In's p orbital along the axis of Vzz holds 0.86 electrons, and the two across it 0.91 each on average. These counts move charge from anions to cations, so they compare only between sites with like neighbours, and to about 0.03 electron. In our tests an imbalance of under 0.2 electron followed the gradient poorly.", "At Ti and Nb, a coarser mesh of k-points may change the gradient by up to a quarter, or by 0.04 × 10²¹ V/m² where it is small."]}, "run_times": {"this_property": ["r²SCAN single point with electric field gradients, 2 runs (6 atoms): 16 s (2,028 k-points) and 30 s (4,335 k-points) on 4 vCPUs (AMD EPYC).", "r²SCAN single point (6 atoms, 1,089 k-points): 11 s on 4 vCPUs (AMD EPYC).", "Together these used 3.8 vCPU-minutes."]}}